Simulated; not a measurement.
{"formula": "WMnIr2", "space_group": "I4/mmm", "property": "Mössbauer parameters", "of": {"nucleus": "193Ir"}, "method": {"name": "r²SCAN", "program": "dft", "known_error": "These runs use the DFT code's usual PAW data, as the ground state did."}, "notes": ["The hyperfine field rests on the calculated magnetic order, leaves out its orbital and dipolar parts, which can be as large, and isn't given as a value. It has hardly been tested at this nucleus, and may be several times off.", "Spin–orbit coupling is left out, which can move the gradients at and beside W and Ir. In our tests it moved some heavy elements' by next to nothing, and Bi's in Bi₂Se₃ by over half.", "The gradients are those of the magnetic state, whose order, uneven filling of the orbitals or slight distortion can give a site a gradient or an asymmetry that the structure's symmetry forbids.", "The remaining notes are on the crystal's structure and ground state.", "r²SCAN can give a metal moments that are too large, or that the real one lacks, and can choose the wrong order."], "values": {"sites": {"Ir": {"isomer_shift_mm_per_s": 0.86, "quadrupole_splitting_mm_per_s": 0.42, "Vzz_1e21_V_per_m2": 2.74, "asymmetry": 0, "Vzz_axis": "along c", "contact_hyperfine_field_T": null}}}, "structure": {"cell": {"a": 3.904, "c": 7.493}, "sites": [["W", "2a", 0, 0, 0], ["Mn", "2b", 0, 0, 0.5], ["Ir", "4d", 0, 0.5, 0.25]], "relaxed_in": "r²SCAN", "starting_structure": "a calculated one from the Alexandria database"}, "ground_state": {"method": "r²SCAN", "program": "dft", "energy_above_hull_meV_per_atom": 56, "magnetic_order": "antiferromagnetic"}, "notes_on_the_results": {"notes": ["The parameters are for atoms at rest. Velocities are for the γ ray of 73 keV. The splitting has the sign of eQVzz, for the ground level's tabulated quadrupole moment Q of +751 mb (Stone, IAEA, INDC(NDS)-0833, 2021).", "At Ir, a coarser mesh of k-points changes the quadrupole splitting by 0.03 mm/s.", "At Ir the calculation gives a contact hyperfine field of zero.", "By Löwdin's projections in the DFT code, Ir's d orbitals hold 7.95 electrons, and dxy + dx²−y² − (dxz + dyz)/2 − dz² is −0.05, with z along the axis of Vzz. These counts move charge from anions to cations, so they compare only between sites with like neighbours, and to about 0.03 electron. A positive imbalance makes Vzz more positive, but uneven p orbitals, which aren't counted, often outweigh it.", "The isomer shift is against Ir metal, from the density at the nucleus by a straight line that is fitted to the measured shifts of 7 sites. So few sites make the known error itself unsure, and five of them are complex ions, which we calculated in salts of our own choice."]}, "run_times": {"this_property": ["r²SCAN single point with electric field gradients (8 atoms, 3,388 k-points, spin-polarised): 92 s on 16 vCPUs (Intel Xeon).", "r²SCAN single point with electric field gradients on a coarser k-mesh as a check (8 atoms, 1,536 k-points, spin-polarised): 3.0 min on 4 vCPUs (Intel Xeon).", "r²SCAN single point (8 atoms, 1,728 k-points, spin-polarised): 21 s on 16 vCPUs (Intel Xeon).", "Together these used 42 vCPU-minutes."]}}